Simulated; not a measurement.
{"formula": "Sr3Ga3SbSi2O14", "space_group": "P321", "property": "point defect", "of": {"defect": "Sr vacancy"}, "method": {"name": "r²SCAN supercell at one k-point, searched from several starting structures in PBEsol, corrected for its size, and set against HSE06's band edges", "program": "VASP 6.6.1, with our DFT code for the band edges and the permittivity, and pydefect 0.10.1 for the correction", "known_error": "This sort of defect wasn't checked systematically, but donors' levels deeper than 0.1 eV were 0.4 eV from measured ones on average, and anion vacancies' 0.6 eV, and localised holes were up to 0.8 eV too deep; formation energies were 0.5 eV off for Schottky and Frenkel pairs, nearly all in halides, and a like calculation of neutral oxygen vacancies was 0.8 eV off."}, "notes": ["Charges from +4 to −2 were calculated, in a supercell of 69 atoms whose images lie 9.7 Å apart. There, at one mean-value k-point, away from Γ, VASP relaxed 47 defect structures with PBEsol, and then, with r²SCAN, the best at each charge that the defect held. A relaxation stops, often at its first step in the second functional, once it is predicted to gain under 4 meV more in the first or 8 meV in the second, and that gain is counted. One that runs out of steps may have up to 50 meV left. The size correction (after Kumagai and Oba) uses a static permittivity of 10.7 to 16.2 by axis.", "The remaining notes are on the crystal's structure and ground state.", "The gap in r²SCAN is typically 20 to 30% too narrow, by our tests."], "caution": "Some of these results are doubtful; see the notes after them.", "values": {"host_band_gap_eV": 5.51, "stable_charges": null, "transition_levels": [{"charges": "+1/0", "above_valence_band_eV": null, "below_conduction_band_eV": null}, {"charges": "0/-1", "above_valence_band_eV": null, "below_conduction_band_eV": null}, {"charges": "-1/-2", "above_valence_band_eV": 2.0, "below_conduction_band_eV": 3.51, "kind": "hole localised at the defect"}], "formation_energy_with_fermi_level_at_valence_band_top_eV": {"+1": 4.03, "0": null, "-1": 5.88, "-2": 7.88}, "formation_energy_with_fermi_level_in_mid_gap_eV": 2.37, "growth_for_these_energies": {"favours_the_defect": "most", "chemical_potentials_from_elements_at_0_K_eV": {"Sr": -6.54}, "in_equilibrium_with": ["O₂ gas at 1000 K and 1 bar", "solid Ga₂O₃ from the Materials Project", "solid SiO₂ from the Materials Project", "solid GaSbO₄ from OQMD"]}, "opposite_growth": {"chemical_potentials_from_elements_at_0_K_eV": {"Sr": -3.98}, "in_equilibrium_with": ["elemental Sb", "solid Sr₂Ga₂SiO₇ (structure by analogy)", "solid Sr₂Sb₂O₅ (structure by analogy)", "solid Sr₂SiO₄ from the Materials Project"], "adds_to_formation_energy_eV": 2.56}, "unpaired_electrons": {"+1": 1, "0": 0, "-1": 1, "-2": 0}, "capture_of_a_carrier": {"charge_before": -1, "captures": "electron", "zero_phonon_line_eV": 3.51, "relaxation_energy_eV": 1.46, "mean_phonon_energy_meV": 55, "huang_rhys_factor": 26.4, "classical_barrier_to_nonradiative_capture_eV": 0.72, "emission_peak_if_radiative_eV": 2.05, "emission_width_at_300_K_eV": 0.75}}, "structure": {"cell": {"a": 8.286, "c": 5.091}, "sites": [["Sr", "3e", 0.4324, 0, 0], ["Ga", "3f", 0.7493, 0, 0.5], ["Sb", "1a", 0, 0, 0], ["Si", "2d", "1/3", "2/3", 0.4674], ["O", "2d", "1/3", "2/3", 0.7812], ["O", "6g", 0.094, 0.2223, 0.7711], ["O", "6g", 0.1681, 0.6952, 0.3348]], "relaxed_in": "r²SCAN", "starting_structure": "a calculated one from the Materials Cloud three-dimensional crystals database, as copied in the data set Massive Atomic Diversity"}, "ground_state": {"method": "r²SCAN", "program": "our DFT code", "energy_above_hull_meV_per_atom": 0, "magnetic_order": "none"}, "notes_on_the_results": {"notes": ["Aligned by the mean electrostatic potential, HSE06's valence-band top lies 0.83 eV below r²SCAN's, and its conduction-band bottom 0.33 eV above r²SCAN's, whose gap is 4.35 eV with the supercell's settings. These values leave out spin–orbit coupling, which hardly changes the ground state's gap. Unless it is said below, a deep level stays put while those edges move, so its depth changes by that edge's shift.", "The charges' crossing (+1/−2) lies 1.29 eV above the valence-band top. At the level (−1/−2) the hole is localised on a pair of O that were 2.77 Å apart. Its energy is taken from the orbital that it empties, in the distorted cell with that orbital filled, since r²SCAN would spread it out, and moves with the valence-band top from r²SCAN to HSE06.", "At a charge of −2, its 8 nearest O (at first 2.52 to 2.92 Å away) move by 0.1 to 0.3 Å outwards. At a charge of +1, with one unpaired electron and 84% of the atoms' spin on three O, one O atom nearby moves 1.0 Å, and then has 1 O at 1.40 Å, while 3 other O atoms move 0.5 to 0.9 Å. At a charge of −1 the defect has the localised hole. It is shared by two O, which close from 2.77 to 2.39 Å and hold 55% and 36% of its orbital.", "At a charge of 0 it or the atoms near it can rearrange, but the best such structure that was found misses being stable by 0.19 eV where it comes nearest: one O atom nearby moves 1.9 Å towards the site, and then has 1 Si at 1.60 Å and 1 Ga at 1.88 Å, while one other O atom moves 1.8 Å, and two O have formed a bond of 1.51 Å.", "At a charge of −1 the defect can capture an electron from the conduction-band bottom, which frees 3.51 eV. The atoms then move, by 3.1 amu^½ Å in mass-weighted distance, and give 1.46 eV to phonons, so the emission peaks at 2.05 eV. Of that relaxation, 0.42 eV is the correction for the cell's size, mostly for the ions' polarisation beyond it. The motion and its forces are only those within the cell. By the forces that set off that motion, the phonons' mean energy is 55 meV, and so the Huang–Rhys factor is 26. That makes the band 0.67 eV wide at half its height in the cold, and 0.75 eV at 300 K. The two states' parabolas cross 0.72 eV up, which is the classical barrier to capture without light. Any error in HSE06's gap passes into these energies. Stiff modes rule the phonons' mean energy, so the Huang–Rhys factor is a lower bound. The electron is taken from its band's edge, though by this method it first traps itself in this crystal, by 0.32 eV, which would lower the zero-phonon line by as much. In our tests in GaN, this method's emission peaks were 0.15 to 0.9 eV too low.", "At a charge of +4 and 0 at least one starting structure didn't settle, or rearranged the whole cell, and is left out. At a charge of 0 or above, the vacancy's holes can bond the anions around it in many ways. So further starting structures brought those anions together, or moved one towards the empty site. The most promising new structures, if any, were also relaxed in r²SCAN, and count where it finds them clearly lower. A still lower one isn't ruled out.", "These further numbers aren't settled. A state at a charge of +2 isn't counted, since this method can't put a further, loosely held hole on the same footing as the trapped first one. If it is counted, then by r²SCAN's own states, at +4, +3, +2, +1, 0, −1 and −2, without the trapped one, (+2/+1) lies 0.99 eV above the valence-band top.", "The closed shell at a charge of 0 came out unstable beside a stable open one, from whose structure it wasn't started. So a lower form or spin of it may have been missed, and its energy and levels aren't settled. By this method a hole also traps itself in the perfect crystal, by 1.07 eV, so no more than the rest of its depth binds it to the defect.", "These numbers aren't settled, and are only for information. The charges that came out stable are +1, −1 and −2. With the Fermi level at the valence-band top, the formation energy came out at 5.14 eV at a charge of 0. Counted from the valence-band top, the runs put the level (+1/−1) at 0.93 eV.", "O₂ is taken as no richer than at 1000 K and 1 bar, and all else is at 0 K. With the Fermi level less than 1.57 eV below the conduction-band bottom its energy is below zero, so it would form until it had pushed the Fermi level back.", "Only the nearest neighbours are listed, so longer bonds may be left out. HSE06 often makes so wide a gap too narrow, by a few tenths of an eV or, in the widest, by over 2 eV, so levels may lie further from one edge or both than is given, and one just inside the true gap may be missed. The edges' error also passes into the formation energies of charged states, and of those with a shallow or localised carrier."]}, "run_times": {"this_property": ["Our DFT code, r²SCAN single point (23 atoms, 36 k-points): 17 s on 4 vCPUs (AMD EPYC).", "Our DFT code, HSE06 single point with band energies (23 atoms, 36 k-points, bands at 2 k-points): 90 s on 16 vCPUs (AMD EPYC).", "Our DFT code, r²SCAN single point with band energies (23 atoms, 72 k-points, bands at 4 k-points): 17 s on 4 vCPUs (AMD EPYC).", "Our DFT code, r²SCAN DFPT Γ-point phonons, permittivity and Born charges with their ground state (23 atoms, 36 k-points, further k-points of its own for the field's response): 61 s on 16 vCPUs (AMD EPYC).", "pydefect, finite-size charge corrections, 47 runs: 2 to 3 s each on 4 vCPUs, summing to 1.7 min.", "Its runs, timed or not, include those on the perfect crystal, and any on an element, but not those behind its hull of competing phases."]}}